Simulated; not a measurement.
{"formula": "CaAl2P2", "space_group": "P6_3/mmc", "property": "electric field gradients and quadrupole couplings", "method": {"name": "r²SCAN", "program": "dft", "known_error": "In our tests on 74 crystals, 83 quadrupole couplings of various elements lay typically 10% from the measured ones, and within 25% four times in five, though small ones can be far off."}, "notes": ["The gradients are for atoms at rest. Vzz is the tensor's principal value of largest size. A coupling is the size of eQVzz/h, for the isotope's tabulated quadrupole moment Q (Stone, IAEA, INDC(NDS)-0833, 2021)."], "values": {"sites": {"Ca": {"Vzz_1e21_V_per_m2": -0.043, "asymmetry": 0.0, "isotope": "43Ca", "quadrupole_coupling_size_MHz": 0.043, "highest_NQR_line_MHz": 0.009}, "Al": {"Vzz_1e21_V_per_m2": -2.76, "asymmetry": 0.0, "Vzz_axis": "along c (towards a neighbouring Al)", "isotope": "27Al", "quadrupole_coupling_size_MHz": 9.78, "highest_NQR_line_MHz": 2.93}, "P": {"Vzz_1e21_V_per_m2": -1.97, "asymmetry": 0.0}}}, "structure": {"cell": {"a": 3.833, "c": 16.77}, "sites": [["Ca", "2a", 0, 0, 0], ["Al", "4f", "1/3", "2/3", 0.1729], ["P", "4f", "1/3", "2/3", 0.6132]], "relaxed_in": "r²SCAN", "starting_structure": "a calculated one, made by putting other elements into a structure from the Materials Project or the Crystallography Open Database and relaxing it with the learned potential PET-OMat"}, "ground_state": {"method": "r²SCAN", "program": "dft", "energy_above_hull_meV_per_atom": 25, "magnetic_order": "none"}, "notes_on_the_results": {"notes": ["By Löwdin's projections, Al's p orbital along the axis of Vzz holds 0.80 electrons, and the two across it 0.52 each on average. These counts move charge from anions to cations, so they compare only between sites with like neighbours, and to about 0.03 electron. In our tests such counts followed large changes of a gradient, but not always those of about 10%.", "The remaining notes are on the crystal's structure and ground state.", "At its size, the gap in r²SCAN is typically 20 to 40% too narrow, by our tests, and can be under half the real one."]}, "run_times": {"this_property": ["r²SCAN single point with electric field gradients (10 atoms, 300 k-points): 7 s on 4 vCPUs (AMD EPYC).", "r²SCAN single point (10 atoms, 300 k-points): 8 s on 4 vCPUs (AMD EPYC).", "Together these used 60 vCPU-seconds."]}}